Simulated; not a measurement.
{"material": "TaV₂ on H-terminated diamond(001)", "family": "contacts to diamond", "design": {"semiconductor": "diamond", "face": "(001)", "contact": "TaV2", "termination": "H"}, "name": "TaV₂ on H-terminated diamond(001)", "semiconductor": "diamond", "semiconductor_face": "(001)", "contact": "TaV2", "contact_structure": "relaxed from COD 1527465", "contact_space_group": "Fd-3m", "spin": "none, so any magnetic order is left out", "terminating_element": "H", "segregated_element": null, "method": "Periodic cells of alternating semiconductor and contact, each with two interfaces and its own orientation of the contact, which takes the strain. The learned potential PET-MAD chose each cell's endings and arrangement. Our DFT code then relaxed all but the semiconductor's middle in r²SCAN (PAW, 480 eV). A barrier joins r²SCAN's Fermi level to the bulk's HSE06 band edges through the electrostatic potential in that middle, with spin–orbit coupling in the valence edge. It and the interface energy are means of the cell's two interfaces. The interface energy is against the bulk semiconductor and the strained contact, whose strain energy is the learned potential's, at the chemical potentials given, which are in the middle of any range that is left free, and against the pure element for any added atoms. That with no reservoir has each cell at the potentials that favour it least, of those that the two crystals allow. A relaxation has settled once its forces are under 0.12 eV/Å and the next step promises under 0.03 eV, or once they are under 0.35 eV/Å and two steps have gained under 0.03 eV.", "check_against_measurements": {"summary": "This method failed its comparison with measurements on such contacts. Against published hole barriers of 38 contacts on bare or terminated diamond, it was 0.62 eV off (root mean square), and 0.31 eV too high on average. The difference between two contacts or terminations was 0.66 eV off, which ties with the 0.67 eV of predicting none. Compounds and interface energies are unchecked. That comparison came before terminated faces were made to keep their order, and a rerun of most of those cases was no better. The calculated gap is 5.30 eV, against a measured 5.47 (as quoted by Baumann and Nemanich, Journal of Applied Physics 83, 2072, 1998). So these values are this method's, and aren't known to be a real contact's.", "properties": {}}, "notes": ["with one cell, the barrier is that of the arrangement found, and another search could give a different one", "every interface is clean and at 0 K; the search lets the outer 3 to 4 Å of each crystal mix, which for a reactive metal can take up most or all of the contact, as that may be only 11 Å thick", "the search is short and can miss the lowest arrangement, and the barriers have no image lowering or band bending", "the k-mesh is shifted to leave out the zone's centre, so states at a band's very edge aren't sampled; a negative barrier means that the Fermi level lies in the band, and its size is rough", "VASP supplied the band edges' small steps from the k-mesh to the true extrema, and the spin–orbit shift", "each face has one terminating atom for each of its outer atoms, and the search favoured arrangements that keep that layer on it under the contact"], "electron_barrier_eV": 3.97, "hole_barrier_eV": 1.33, "hse06_band_gap_eV": 5.3, "interface_energy_J_per_m2": 3.03, "interface_energy_with_no_reservoir_J_per_m2": 3.08, "values_are": "means over the cells", "cells_without_a_result": 0, "barrier_standard_error_eV": 0.14, "barrier_standard_error_is": "from the 0.14 eV by which such a contact's cells usually scatter", "chemical_potentials_against_the_elements_eV": {"C": 0.0, "Ta": -0.18, "V": -0.09}, "cells": [{"contact_face": "(100)", "contact_strains_percent": [0.3, 0.3], "area_angstrom2": 25.4, "formula": "C84H8Ta9V16", "electron_barrier_eV": 3.97, "hole_barrier_eV": 1.33, "interface_energy_J_per_m2": 3.03, "rough_electron_barriers_at_the_semiconductors_upper_and_lower_faces_from_the_field_in_its_middle_eV": [3.91, 4.02], "k_mesh": [6, 6, 1], "largest_force_eV_per_angstrom": 0.261, "relaxation_settled": true, "thickest_mixed_layer_angstrom": 0.0, "contact_atoms": 25, "contact_atoms_over_3.6_angstrom_from_the_semiconductors": 23, "structure_from_the_learned_potential": {"lattice_angstrom": [[5.035, 0.0, 0.0], [0.0, 5.035, 0.0], [1.269, -1.278, 37.413]], "species": ["V", "V", "Ta", "V", "V", "Ta", "H", "H", "H", "H", "C", "C", "C", "C", "C", "C", "C", "C", "C", "C", "C", "C", "C", "C", "C", "C", "C", "C", "C", "C", "C", "C", "C", "C", "C", "C", "C", "C", "C", "C", "C", "C", "C", "C", "C", "C", "C", "C", "C", "C", "C", "C", "C", "C", "C", "C", "C", "C", "C", "C", "C", "C", "C", "C", "C", "C", "C", "C", "C", "C", "C", "C", "C", "C", "C", "C", "C", "C", "C", "C", "C", "C", "C", "C", "C", "C", "C", "C", "C", "C", "C", "C", "C", "C", "H", "H", "H", "H", "Ta", "V", "V", "Ta", "V", "V", "Ta", "V", "V", "Ta", "V", "V", "Ta", "V", "V", "Ta", "V", "V", "Ta"], "cartesian_positions_angstrom": [[3.783, 2.518, -15.17], [1.238, 2.517, -15.168], [2.515, 0.003, -14.308], [-0.005, 3.802, -13.361], [-0.004, 1.232, -13.356], [2.517, 2.522, -12.842], [0.003, 3.769, -10.718], [-0.005, 1.259, -10.714], [2.514, 1.222, -10.7], [2.518, 3.816, -10.698], [2.507, 1.713, -9.707], [-0.003, 3.329, -9.706], [2.513, 3.329, -9.702], [-0.007, 1.711, -9.708], [1.249, 1.35, -8.902], [1.252, 3.685, -8.9], [3.77, 1.352, -8.904], [3.772, 3.687, -8.902], [1.252, 5.035, -8.092], [3.771, 0.001, -8.089], [1.259, 2.518, -7.914], [3.774, 2.52, -7.916], [-0.004, 0.0, -7.166], [2.508, 5.032, -7.165], [2.516, 2.512, -7.064], [-0.002, 2.516, -7.064], [5.03, 3.789, -6.232], [2.51, 3.784, -6.229], [2.514, 1.243, -6.223], [5.035, 1.244, -6.222], [1.253, 3.793, -5.34], [1.258, 1.235, -5.336], [3.77, 3.789, -5.344], [3.772, 1.237, -5.339], [1.257, 2.514, -4.459], [3.778, 2.515, -4.46], [1.259, 5.032, -4.441], [3.781, 5.029, -4.447], [2.518, 2.518, -3.561], [2.518, 0.0, -3.561], [0.0, 2.518, -3.561], [0.0, 0.0, -3.561], [2.518, 3.777, -2.67], [2.518, 1.259, -2.67], [0.0, 3.777, -2.67], [0.0, 1.259, -2.67], [3.777, 1.259, -1.78], [3.777, 3.777, -1.78], [1.259, 1.259, -1.78], [1.259, 3.777, -1.78], [3.777, 2.518, -0.89], [3.777, 5.036, -0.89], [1.259, 2.518, -0.89], [1.259, 5.036, -0.89], [0.0, 0.0, 0.0], [0.0, 2.518, 0.0], [2.518, 0.0, 0.0], [2.518, 2.518, 0.0], [0.0, 1.259, 0.89], [0.0, 3.777, 0.89], [2.518, 1.259, 0.89], [2.518, 3.777, 0.89], [1.259, 3.777, 1.78], [1.259, 1.259, 1.78], [3.777, 3.777, 1.78], [3.777, 1.259, 1.78], [1.259, 0.0, 2.67], [1.259, 2.518, 2.67], [3.777, 0.0, 2.67], [3.777, 2.518, 2.67], [2.518, 2.518, 3.561], [2.518, 0.0, 3.561], [5.036, 2.518, 3.561], [5.036, 0.0, 3.561], [2.506, 1.259, 4.446], [2.511, 3.777, 4.451], [0.008, 3.776, 4.45], [0.006, 1.259, 4.448], [3.778, 3.777, 5.298], [3.773, 1.258, 5.289], [1.256, 1.258, 5.384], [1.258, 3.778, 5.391], [3.774, 2.515, 6.141], [3.778, 5.036, 6.145], [1.256, 2.517, 6.312], [1.26, 5.039, 6.313], [2.606, 2.523, 7.127], [4.94, 2.523, 7.124], [2.609, 5.033, 7.13], [4.946, 0.001, 7.126], [2.97, 3.775, 7.936], [2.965, 1.262, 7.934], [4.584, 3.78, 7.934], [4.586, 1.262, 7.935], [2.483, 1.263, 8.932], [0.031, 1.262, 8.934], [2.534, 3.772, 8.95], [5.013, 3.779, 8.951], [3.784, 1.255, 11.078], [0.023, 3.769, 11.598], [2.496, 3.763, 11.599], [1.268, 1.247, 12.547], [3.78, 2.515, 13.41], [3.78, 5.004, 13.405], [1.262, 3.76, 14.267], [2.518, 1.24, 15.177], [0.007, 1.241, 15.178], [3.782, 3.76, 16.041], [1.262, 2.5, 16.942], [1.262, 5.016, 16.943], [3.78, 1.242, 17.825], [0.002, 3.758, 18.708], [2.522, 3.758, 18.71], [1.264, 1.241, 19.608], [3.779, 5.014, 20.476], [3.779, 2.502, 20.476], [1.262, 3.758, 21.382]]}, "structure_relaxed_in_r2scan": {"lattice_angstrom": [[5.035, 0.0, 0.0], [0.0, 5.035, 0.0], [1.262, -1.28, 37.756]], "species": ["V", "V", "Ta", "V", "V", "Ta", "H", "H", "H", "H", "C", "C", "C", "C", "C", "C", "C", "C", "C", "C", "C", "C", "C", "C", "C", "C", "C", "C", "C", "C", "C", "C", "C", "C", "C", "C", "C", "C", "C", "C", "C", "C", "C", "C", "C", "C", "C", "C", "C", "C", "C", "C", "C", "C", "C", "C", "C", "C", "C", "C", "C", "C", "C", "C", "C", "C", "C", "C", "C", "C", "C", "C", "C", "C", "C", "C", "C", "C", "C", "C", "C", "C", "C", "C", "C", "C", "C", "C", "C", "C", "C", "C", "C", "C", "H", "H", "H", "H", "Ta", "V", "V", "Ta", "V", "V", "Ta", "V", "V", "Ta", "V", "V", "Ta", "V", "V", "Ta", "V", "V", "Ta"], "cartesian_positions_angstrom": [[3.798, 2.523, -15.444], [1.243, 2.523, -15.444], [2.52, 0.005, -14.561], [0.003, 3.784, -13.659], [0.003, 1.262, -13.66], [2.52, 2.522, -13.075], [0.003, 3.738, -10.729], [-0.001, 1.287, -10.733], [2.517, 1.252, -10.721], [2.522, 3.789, -10.726], [2.517, 1.711, -9.717], [0.003, 3.321, -9.715], [2.522, 3.334, -9.721], [-0.0, 1.702, -9.719], [1.257, 1.35, -8.907], [1.26, 3.683, -8.907], [3.778, 1.35, -8.909], [3.783, 3.684, -8.908], [1.266, 5.034, -8.103], [3.779, -0.0, -8.107], [1.262, 2.517, -7.914], [3.774, 2.517, -7.915], [0.002, -0.003, -7.178], [2.524, 5.038, -7.173], [2.518, 2.518, -7.065], [-0.0, 2.516, -7.07], [5.038, 3.788, -6.228], [2.517, 3.79, -6.228], [2.521, 1.248, -6.224], [5.042, 1.243, -6.232], [1.26, 3.793, -5.336], [1.26, 1.243, -5.338], [3.777, 3.793, -5.34], [3.785, 1.245, -5.342], [1.259, 2.517, -4.456], [3.776, 2.517, -4.457], [1.259, 5.037, -4.443], [3.776, 5.038, -4.446], [2.518, 2.518, -3.561], [2.518, 0.0, -3.561], [0.0, 2.518, -3.561], [0.0, 0.0, -3.561], [2.518, 3.777, -2.67], [2.518, 1.259, -2.67], [0.0, 3.777, -2.67], [0.0, 1.259, -2.67], [3.777, 1.259, -1.78], [3.777, 3.777, -1.78], [1.259, 1.259, -1.78], [1.259, 3.777, -1.78], [3.777, 2.518, -0.89], [3.777, 5.036, -0.89], [1.259, 2.518, -0.89], [1.259, 5.036, -0.89], [0.0, 0.0, 0.0], [0.0, 2.518, 0.0], [2.518, 0.0, 0.0], [2.518, 2.518, 0.0], [0.0, 1.259, 0.89], [0.0, 3.777, 0.89], [2.518, 1.259, 0.89], [2.518, 3.777, 0.89], [1.259, 3.777, 1.78], [1.259, 1.259, 1.78], [3.777, 3.777, 1.78], [3.777, 1.259, 1.78], [1.259, 0.0, 2.67], [1.259, 2.518, 2.67], [3.777, 0.0, 2.67], [3.777, 2.518, 2.67], [2.518, 2.518, 3.561], [2.518, 0.0, 3.561], [5.036, 2.518, 3.561], [5.036, 0.0, 3.561], [2.509, 1.259, 4.447], [2.509, 3.776, 4.449], [0.009, 3.777, 4.449], [0.008, 1.258, 4.447], [3.776, 3.776, 5.291], [3.777, 1.258, 5.286], [1.258, 1.256, 5.389], [1.259, 3.773, 5.391], [3.778, 2.514, 6.139], [3.776, 5.037, 6.14], [1.259, 2.514, 6.322], [1.256, 5.033, 6.321], [2.61, 2.515, 7.129], [4.944, 2.517, 7.131], [2.607, 5.027, 7.129], [4.943, -0.003, 7.131], [2.966, 3.772, 7.932], [2.97, 1.253, 7.933], [4.581, 3.774, 7.93], [4.595, 1.258, 7.943], [2.499, 1.253, 8.931], [0.031, 1.259, 8.941], [2.546, 3.772, 8.944], [5.0, 3.774, 8.943], [3.782, 1.246, 11.154], [0.008, 3.762, 11.739], [2.521, 3.762, 11.74], [1.264, 1.244, 12.638], [3.782, 2.521, 13.521], [3.782, 5.002, 13.521], [1.264, 3.761, 14.352], [2.515, 1.243, 15.254], [0.014, 1.243, 15.254], [3.782, 3.761, 16.152], [1.264, 2.506, 17.029], [1.264, 5.016, 17.029], [3.782, 1.243, 17.913], [0.009, 3.76, 18.797], [2.519, 3.76, 18.797], [1.264, 1.243, 19.677], [3.782, 5.011, 20.574], [3.782, 2.509, 20.574], [1.264, 3.76, 21.477]]}}], "notes_on_the_results": {"notes": ["the search could add or remove atoms at the chemical potentials given, as if from a reservoir, and the interface energy includes what that gained; had the two crystals been their only source, with pure elements left over, the same cells would give 3.08 J/m², or less if those elements reacted in turn"]}, "run_times": ["structure search with the learned potential PET-MAD (117 atoms): 1,119 s on 16 vCPUs (AMD EPYC).", "r²SCAN relaxation in our DFT code (117 atoms): 361 s on 16 vCPUs (Intel Xeon).", "r²SCAN single point in our DFT code (117 atoms): 453 s on 16 vCPUs (Intel Xeon)."]}